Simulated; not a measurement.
{"property": "capture of carriers at a defect's level", "host": "α-Al₂O₃", "formula": "Al2O3", "space_group": "R-3c", "defect": "C on a site of O next to a vacancy of O", "symbol": "C_O–v_O", "level": "(0/-1)", "series": ["Capture at the levels of C_O–v_O in α-Al₂O₃", "Capture at the (0/-1) level of C_O in α-Al₂O₃, alone and with a neighbouring defect", "Capture at the (0/-1) level of v_O in α-Al₂O₃, alone and with a neighbouring defect"], "method": "Every value is calculated by DFT, and not measured, in our plane-wave PAW DFT code. Each is under its method's name: the screened hybrid HSE06; DD-r²SCAN, which is r²SCAN with a share of 1/ε∞ = 0.322 of unscreened exact exchange; the middle-range hybrid HISS; or plain r²SCAN, whose gap is too narrow. The cell has 190 sites, on r²SCAN's lattice, with one mean-value k-point and smooth cutoffs centred on 510 eV (HSE06 and HISS) and 540 eV (DD-r²SCAN and r²SCAN). Each charge's start came from a search of many sites, shapes and spins in r²SCAN and HSE06, on an earlier build. HSE06 relaxed those starts. To find two states that a downhill path joins, one charge's structure is then given the other charge and relaxed. Each method relaxed both states at those spins, and followed each along the line through the minima, with closed shells kept unpolarised. Lower electronic states were searched for at both minima's structures, and not at the other points. The points take a looser SCF tolerance than the default, which moved a test's energy by under 0.2 meV. Where the carrier leaves its orbital on the defect, the difference of the two curves is extended as a straight line. Levels have Kumagai and Oba's correction (Phys. Rev. B 89, 195205), and count from that method's own band edges. The ions beyond the cell are added, as a second vibration that a point charge displaces, to the relaxation energies, Huang–Rhys factors, light, barriers and cross-sections. Cross-sections follow Alkauskas, Yan and Van de Walle (Phys. Rev. B 90, 075202), on each method's anharmonic curves. All take HSE06's electron–phonon coupling with the bands within 26 meV of the edge, uncorrected for the cell's charge, and a point charge's Sommerfeld factor at HSE06's harmonic mean mass. That analysis is by our own code. There is no spin–orbit coupling, dispersion term, vibrational entropy or narrowing of the gap by vibrations.", "lab_check": {"result": "This kind missed most of the marks that were set before it was compared with measurements. Only its levels passed. The figures are HSE06's, mostly for Si, Ge and GaN, and no gate oxide or silicon nitride was checked.", "levels": "Passed in HSE06 and DD-r²SCAN, and missed in the other two. 55 of 57 were found, and missed by 0.13 eV on average (10% of the gap), and by up to 0.67. DD-r²SCAN's missed by 0.13, HISS's by 0.18 and r²SCAN's by 0.28. Differences within a host missed by 0.14 eV, which is 90% of their mean size, though those over 0.2 eV had the right sign in 93% of pairs. The only three in oxides (Ga₂O₃ and ZnO) were all about 0.4 eV too shallow (34 to 71% of their depth). HSE06's gaps of GaN and AlN are 8% too narrow, and the other hybrids' 5 to 16% too wide. Oxides' gaps may be further off.", "relaxation_energies": "Missed. 20 were too large by 0.17 eV on average (53% of the measured mean), as an offset and not a factor, and the other hybrids' were larger still. In GaN about 0.07 eV of that comes from how the measured ones are defined. Changes within a host were good to 28%, and those over 0.1 eV had the right sign in 96% of pairs. Ten phonon energies were 37% too low, largely as they leave out the ions beyond the cell.", "light": "Missed. All 16 energies were too low, by 0.45 eV on average (17%; DD-r²SCAN's missed by 12% and HISS's by 11%) and by up to 1.3 in ZnO, though changes over 0.2 eV within a host all had the right sign. Ten widths in GaN were within 11% on average, but their order was unreliable.", "cross_sections": "Missed badly. 30 of 44 got a value. The 16 that release under three times their relaxation energy were off by a median factor of 10, and by up to 10⁵. The other 14 were off by a median factor of about 6,000, and by up to 10¹⁰ or more, nearly all too low, as were all 7 at attractive centres.", "barriers": "Missed. The cross-sections' own had a value for only 11, which missed by 0.02 eV on average, or as much as their size. Of the 16 classical barriers on the curves, 8 were under 0.1 eV, and the rest were 0.12 to 2.3 eV. So a high barrier or a small cross-section here doesn't show that the real capture is slow."}, "known_error": "A random sample, of 69 levels of 25 defects, was repeated in HSE06 in a cell about twice as large, at one k-point. In gaps over 2 eV the levels moved by 0.3% of the gap on average, the relaxation energies by 1.5% of their mean and the barriers by 5% of theirs. In narrower gaps those were 1.3%, 7% and 27%, the last mostly in a few cases. Cross-sections typically moved under twofold, but at worst by over 10⁵ (in Ge). By the later, fuller set of those repeats, about one in nine distances between the minima, and one in seven Huang–Rhys factors, moved by 10% or more. Searching 26 crossings in all coordinates changed their barriers by about 20% of their mean, and lowered 5 by over 0.1 eV. In a small cell, VASP's HSE06 repeated 172 sums of the two relaxation energies to 0.3% of their mean in the wider gaps, and to 0.5% in the narrower. In one more it ended in another electronic state, and was 55% higher. A barrier that rests on an extended curve is rough. Searching 61 defects again, with three times the random moves, found a lower state at 7 of their 183 stable charges (4%).", "definitions": "Q is the mass-weighted distance along the straight line from the higher charge's minimum (x = 0) to the lower's (x = 1). A charge's relaxation energy is its energy at the other's structure above its own minimum. Its phonon energy is from the cell's curvature along Q about that minimum, and its Huang–Rhys factor counts the phonons in its relaxation. A barrier on the curves is the least classical energy at which the two states meet, with the carrier at its band's edge. Tunnelling or a crossing off the line can make a real activation energy far lower, and a repulsive centre's field adds to it. Marcus's is (released − λ)²/4λ, for the mean relaxation energy λ, where the two are within twofold. A capture is inverted if it releases more than the final charge's relaxation energy. Light's energies are vertical ones, between the level and that band's edge. They're given where they lie in the gap and both charges keep the carrier on the defect, and don't show that it glows. A width is at half height, for a Gaussian. It takes one vibration along the line for all those in the cell, and so is narrower than they would give wherever soft and stiff ones both take part. A cross-section is for direct capture by many phonons alone, into one final structure, and is the coefficient over √(3kT/m), with the density-of-states mass. It leaves out capture through excited or hydrogen-like states, other vibrations, Auger capture and light, so a real one can be far larger. The carrier is taken to be in its band, though many oxides trap holes by themselves. A host's atom between the sites, with an empty site beside it, has sometimes just swung aside by about 1 Å, with its bonds whole. A small v is a vacancy.", "notes_with_values_in_HSE06_unless_they_name_another_method": ["Some of these results are doubtful; see the notes after them."], "band_gap_eV": {"HSE06": 8.11, "DD-r²SCAN": 10.15, "HISS": 9.45, "r²SCAN": 7.15}, "level_above_valence_band_eV": {"HSE06": 4.98, "DD-r²SCAN": 6.06, "HISS": 5.69, "r²SCAN": 4.12}, "distance_between_the_minima_u½Å": {"HSE06": 2.02, "DD-r²SCAN": 2.02, "HISS": 2.05, "r²SCAN": 1.98}, "longest_move_of_an_atom_Å": {"HSE06": 0.21, "DD-r²SCAN": 0.21, "HISS": 0.21, "r²SCAN": 0.21}, "part_of_each_relaxation_energy_from_ions_beyond_the_cell_eV": 0.39, "states": [{"charge": 0, "net_spin_μB": 0, "structure_in_HSE06": "One C lies 0.35 Å from a 4-fold site of O, with 4 Al at 1.87 to 1.99 Å. A 4-fold site of O is empty, 2.19 Å from the C.", "relaxation_energy_eV": {"HSE06": 1.37, "DD-r²SCAN": 1.45, "HISS": 1.47, "r²SCAN": 1.31}, "phonon_energy_meV": {"HSE06": 46, "DD-r²SCAN": 48, "HISS": 48, "r²SCAN": 46}, "Huang_Rhys_factor": {"HSE06": 25.0, "DD-r²SCAN": 26.0, "HISS": 26.0, "r²SCAN": 24.0}}, {"charge": -1, "net_spin_μB": 1, "structure_in_HSE06": "One C lies on a 4-fold site of O, with 4 Al at 1.85 to 1.91 Å. A 4-fold site of O is empty, 2.35 Å from the C.", "relaxation_energy_eV": {"HSE06": 1.43, "DD-r²SCAN": 1.51, "HISS": 1.53, "r²SCAN": 1.41}, "phonon_energy_meV": {"HSE06": 45, "DD-r²SCAN": 47, "HISS": 47, "r²SCAN": 45}, "Huang_Rhys_factor": {"HSE06": 27.0, "DD-r²SCAN": 27.0, "HISS": 28.0, "r²SCAN": 26.0}}], "electron_capture": {"reaction": "C_O–v_O(0) + e⁻ → C_O–v_O(-1)", "centre": "neutral", "energy_released_eV": {"HSE06": 3.14, "DD-r²SCAN": 4.09, "HISS": 3.75, "r²SCAN": 3.03}, "Marcus's_barrier_eV": {"HSE06": 0.54, "DD-r²SCAN": 1.15, "HISS": 0.84, "r²SCAN": 0.51}, "emitted_light_eV": {"HSE06": 1.7, "DD-r²SCAN": 2.58, "HISS": 2.22, "r²SCAN": 1.62}, "its_width_at_0_K_eV": {"HSE06": 0.71, "DD-r²SCAN": 0.73, "HISS": 0.73, "r²SCAN": 0.71}, "absorbed_light_that_frees_the_carrier_eV": {"HSE06": 4.51, "DD-r²SCAN": 5.54, "HISS": 5.22, "r²SCAN": 4.34}, "direct_multiphonon_cross_section_at_300_K_cm²": {"HSE06": 2.2e-18, "DD-r²SCAN": 1.1e-22, "HISS": 1.2e-20, "r²SCAN": 4.7e-18}, "its_range_among_the_hybrids_in_decades": 4.3, "in_HSE06": {"coupling_eV_per_u½Å": 0.1, "coupling_taken_at": "C_O–v_O(-1)", "Sommerfeld_factor_at_300_K": 1.0, "coefficient_at_300_K_cm³_per_s": 4.2e-11, "cross_section_cm²": {"150 K": 1.1e-18, "450 K": 6.9e-18}, "its_activation_energy_near_300_K_eV": 0.06}}, "hole_capture": {"reaction": "C_O–v_O(-1) + h⁺ → C_O–v_O(0)", "centre": "attractive", "energy_released_eV": {"HSE06": 4.98, "DD-r²SCAN": 6.06, "HISS": 5.69, "r²SCAN": 4.12}, "barrier_rests_on_an_extended_curve_in": "HSE06, DD-r²SCAN, HISS and r²SCAN", "barrier_on_the_curves_eV": {"DD-r²SCAN": "over 2.5", "HISS": "over 2.5"}, "Marcus's_barrier_eV": {"HSE06": 2.28, "DD-r²SCAN": "over 2.5", "HISS": "over 2.5", "r²SCAN": 1.4}, "emitted_light_eV": {"HSE06": 3.61, "DD-r²SCAN": 4.61, "HISS": 4.22, "r²SCAN": 2.81}, "its_width_at_0_K_eV": {"HSE06": 0.67, "DD-r²SCAN": 0.7, "HISS": 0.7, "r²SCAN": 0.66}, "absorbed_light_that_frees_the_carrier_eV": {"HSE06": 6.41, "DD-r²SCAN": 7.57, "HISS": 7.23, "r²SCAN": 5.53}, "doubts_on_the_cross_section": "In HSE06 the capture releases over three times its relaxation energy, where one vibration gives far too little, and other routes usually take over. An attractive centre often captures much faster through its hydrogen-like states.", "direct_multiphonon_cross_section_at_300_K_cm²": {"HSE06": "under 1e-24", "DD-r²SCAN": "under 1e-24", "HISS": "under 1e-24", "r²SCAN": "under 1e-24"}, "in_HSE06": {"coupling_eV_per_u½Å": 0.012, "coupling_taken_at": "C_O–v_O(0)", "Sommerfeld_factor_at_300_K": 15.0}}, "agreement_between_methods": {"the_level_lies": {"in the gap's upper half": "HSE06, DD-r²SCAN, HISS and r²SCAN"}, "the_lower_barrier_on_the_curves_is": {"the electron's": "HSE06, DD-r²SCAN, HISS and r²SCAN"}, "the_electron's_capture_is": {"inverted": "HSE06, DD-r²SCAN, HISS and r²SCAN"}, "the_hole's_capture_is": {"inverted": "HSE06, DD-r²SCAN, HISS and r²SCAN"}, "range_of_λ_among_the_hybrids_as_percent_of_its_mean": 7}, "atoms_in_HSE06": {"orbital_that_takes_the_carrier": "By Löwdin's projections at x = 0.5 and one k-point, which can make like atoms differ, it has 27% on Al6 (mostly p), 19% on C1 (mostly p) and 18% on Al5 (mostly p), and 2% on the half of the atoms that is furthest from the defect.", "bonds_and_near_distances_that_change_most_Å_from_0_to_-1": ["Al5–Al6 3.645 → 3.273", "Al2–Al6 3.860 → 3.633", "Al3–Al5 3.734 → 3.537", "Al6–O4 1.803 → 1.936", "Al5–O3 1.864 → 1.988", "Al4–C1 1.993 → 1.910", "O2–Al8 2.053 → 1.997", "Al7–O4 2.028 → 1.980", "Al2–O1 2.091 → 2.043"], "shortest_distances_between_a_vacancy's_neighbours_Å": ["Al–Al 2.90 → 2.78 (2.65 in the perfect crystal)", "Al–Al 2.94 → 2.85 (2.79 in the perfect crystal)", "Al–Al 3.06 → 2.92 (2.79 in the perfect crystal)", "Al–Al 3.64 → 3.27 (3.22 in the perfect crystal)", "Al–Al 3.73 → 3.54 (3.50 in the perfect crystal)", "Al–Al 3.86 → 3.63 (3.50 in the perfect crystal)"], "columns": "atom | place at x = 0, in Å from the defect's middle | move to x = 1, in Å | moments at x = 0 and 1, in μB | Bader charges likewise", "nearest_atoms": ["C1 | -0.93 -0.58 0.01 | -0.15 -0.04 -0.01 | 0.00 0.16 | -2.94 -2.97", "Al1 | -0.47 -2.18 -0.84 | -0.03 0.00 0.01 | 0.00 0.01 | 2.54 2.54", "Al2 | -0.64 0.60 1.43 | 0.00 -0.01 -0.07 | 0.00 0.05 | 2.51 2.51", "Al3 | -0.63 0.53 -1.47 | 0.03 -0.02 0.05 | 0.00 0.06 | 2.51 2.50", "Al4 | -2.76 -0.76 0.77 | -0.06 -0.02 0.00 | 0.00 0.04 | 2.54 2.53", "Al5 | 1.81 -0.95 0.95 | -0.03 0.14 -0.10 | 0.00 0.16 | 2.53 2.26", "Al6 | 1.94 2.13 -1.00 | -0.08 -0.16 0.12 | 0.00 0.23 | 2.56 2.15", "O1 | -1.27 1.98 -0.01 | 0.01 0.00 0.00 | 0.00 0.00 | -1.74 -1.74", "O2 | 2.53 0.47 2.09 | 0.04 0.01 0.04 | 0.00 0.03 | -1.73 -1.74", "O3 | 2.59 -2.10 2.18 | 0.00 0.04 -0.03 | 0.00 0.00 | -1.73 -1.73", "O4 | 2.58 3.28 -2.23 | -0.01 -0.06 0.05 | 0.00 0.00 | -1.73 -1.73", "Al7 | 1.85 1.95 -3.58 | 0.00 -0.01 0.06 | 0.00 0.00 | 2.58 2.59", "Al8 | 1.84 -0.81 3.55 | 0.01 0.01 -0.05 | 0.00 0.00 | 2.58 2.58"]}, "curves_in_HSE06": {"columns": "x | Q in u½Å | the cell's energy in eV above its own minimum, of C_O–v_O(0) | of C_O–v_O(-1). Brackets mark a point that the curve leaves out, as one charge's electrons are changing their state there or before it, and a dash one that wasn't obtained.", "points": ["-1.50 | -3.04 | 2.614 | (6.040)", "-1.12 | -2.26 | 1.411 | (4.551)", "-0.74 | -1.51 | 0.611 | 3.156", "-0.37 | -0.75 | 0.147 | 1.955", "0.00 | 0.00 | 0.000 | 1.040", "0.25 | 0.51 | 0.064 | 0.583", "0.50 | 1.01 | 0.253 | 0.257", "0.75 | 1.52 | 0.558 | 0.064", "1.00 | 2.02 | 0.972 | 0.000", "1.37 | 2.77 | 1.759 | 0.132", "1.80 | 3.63 | 2.884 | 0.550", "2.37 | 4.78 | (4.668) | 1.347", "2.95 | 5.97 | (6.852) | 2.833"]}, "host_crystal": {"primitive_cell_Å": ["-4.7596 0.0000 0.0000", "2.3798 -4.1219 0.0000", "-2.3798 1.3740 4.3321"], "supercell_matrix": [[-2, -3, -1], [0, 2, -1], [3, 0, -1]], "nearest_image_Å": 12.7, "means_over_directions_in_r²SCAN": {"optical_permittivity": 3.1, "static_permittivity": 10.1, "mean_longitudinal_optical_phonon_meV": 108}, "masses_of_one_band_and_valley_in_HSE06": {"electron": {"density_of_states": 0.38, "harmonic_mean": 0.38}, "hole": {"density_of_states": 2.1, "harmonic_mean": 0.9}}}, "notes_on_the_results": {"notes_with_values_in_HSE06_unless_they_name_another_method": ["At the other charge's structure C_O–v_O(0) has a lower electronic state than the one whose values are given: by 0.07 eV in HSE06 (net spin 0 μB), 0.17 eV in DD-r²SCAN (net spin 0 μB), 0.11 eV in HISS (net spin 0 μB) and 0.14 eV in r²SCAN (net spin 0 μB)."]}, "run_times": ["HSE06 relaxation and search for lower electronic states in our DFT code, 3 runs (189 atoms): 18 to 23 s each on one H100.", "HSE06 in our DFT code: both charges' relaxations, the points of both curves, and the searches for lower electronic states (189 atoms): 153 s on one H100.", "HSE06 relaxation of the perfect supercell, and band edges in the primitive cell, in our DFT code (190 atoms): 22 s on one H200.", "HSE06 electron–phonon couplings with the band edges in our DFT code (189 atoms): 115 s on one H100.", "DD-r²SCAN in our DFT code: both charges' relaxations, the points of both curves, and the searches for lower electronic states (189 atoms): 206 s on one H100.", "DD-r²SCAN relaxation of the perfect supercell, and band edges in the primitive cell, in our DFT code (190 atoms): 14 s on one H200.", "HISS in our DFT code: both charges' relaxations, the points of both curves, and the searches for lower electronic states (189 atoms): 198 s on one H100.", "HISS relaxation of the perfect supercell, and band edges in the primitive cell, in our DFT code (190 atoms): 28 s on one H200.", "r²SCAN in our DFT code: both charges' relaxations, the points of both curves, and the searches for lower electronic states (189 atoms): 714 s on 32 vCPUs (AMD EPYC 9755).", "r²SCAN relaxation of the perfect supercell, and band edges in the primitive cell, in our DFT code (190 atoms): 12 s on 32 vCPUs (AMD EPYC)."]}